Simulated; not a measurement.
{"formula": "RbGdZnTe3", "space_group": "Cmcm", "property": "refractive index and optical absorption", "method": {"name": "r²SCAN+rVV10 by independent particles, moved to HSE06's gap, without excitons, local fields, phonons or spin–orbit coupling", "program": "dft", "known_error": "We have no test on magnets, and in our tests on 54 other crystals with direct gaps over 1.2 eV, it missed the refractive index measured below the gap by 3% on average."}, "notes": ["In a magnet one shift for all transitions is crude, and those within an ion's own shell, which colour many such crystals, are missing. If p, d or f levels of Te form a band edge, spin–orbit coupling mixes them, which can brighten a weak or forbidden transition, though not one that parity forbids, and can shrink the spread between polarisations. r²SCAN+rVV10 misplaces the f levels of Gd, so the transitions from or to them are unreliable.", "The onsets share the error of HSE06's gap. In our tests on 150 semiconductors to which it gave 1 to 4 eV, HSE06 missed the measured gap by 0.3 eV on average, and was up to about 1 eV too narrow in ionic ones.", "The remaining notes are on the crystal's structure and ground state.", "The gap in r²SCAN+rVV10 is typically 20 to 30% too narrow, by our tests.", "With spin–orbit coupling a gap in r²SCAN+rVV10 is usually too narrow, so it needn't be nearer the real one than the gap without.", "r²SCAN+rVV10 can choose the wrong magnetic order, or give one to a crystal that really has none."], "caution": "Some of these results are doubtful; see the notes after them.", "structure": {"cell": {"a": 4.402, "b": 15.936, "c": 11.69}, "sites": [["Rb", "4c", 0, 0.2531, 0.25], ["Gd", "4a", 0, 0, 0], ["Zn", "4c", 0, 0.539, 0.25], ["Te", "4c", 0, 0.9357, 0.25], ["Te", "8f", 0, 0.3705, 0.5614]], "relaxed_in": "r²SCAN+rVV10", "starting_structure": "a calculated one, made by putting other elements into a structure from the Materials Project or the Crystallography Open Database and relaxing it with the learned potential PET-OMat"}, "values": {"refractive_index_at_long_wavelengths": 2.57, "electronic_permittivity": 6.58, "refractive_index_at_589_nm": 2.89, "refractive_index_at_589_nm_by_polarisation": {"along a": 3.01, "along b": 2.69, "along c": 2.95}, "birefringence_at_long_wavelengths": 0.17, "birefringence_at_589_nm": 0.324, "abbe_number": null, "onset_of_direct_absorption_at_1_per_μm_eV": 2.31, "onset_above_band_gap_eV": 0.21, "onset_of_direct_absorption_at_10_per_μm_eV": 2.74, "direct_absorption_at_589_nm_per_μm": 0, "efficiency_of_an_ideal_solar_cell_0.5_μm_thick_by_direct_absorption_percent": 14.5}, "ground_state": {"method": "r²SCAN+rVV10", "program": "dft", "energy_above_hull_meV_per_atom": 0, "magnetic_order": "antiferromagnetic"}, "notes_on_the_results": {"notes": ["Every transition is moved up by 0.36 eV, which makes the least direct gap 2.14 eV, as in HSE06. The band gap in HSE06 is 2.10 eV, and without phonons nothing is absorbed between the two.", "The transition across r²SCAN+rVV10's least direct gap is forbidden or nearly so: its Kane energy 2|p|²/m is under 0.01 eV. The first transition at that point whose mean Kane energy is 1 eV or more lies 0.33 eV higher.", "Some polarisation reaches 1 per μm at 2.27 eV, and at 2.46 eV all of them do, a spread of 0.19 eV. By axis, it is first reached at 2.27 eV along a, 2.46 eV along b and 2.36 eV along c.", "Up to 9 eV, the mean ε₂, smoothed by 0.1 eV, has peaks of 9.1 at 3.8 eV, 8.5 at 4.4 eV, 8.4 at 5.3 eV and 8.8 at 6.4 eV.", "The mean index rises by 0.3888 from 656 to 486 nm, for an Abbe number of 4.9, which doesn't count, since the crystal absorbs at or near those wavelengths.", "Sunlight (AM1.5G) offers 12.5 mA/cm² above the band gap of 2.10 eV, of which a film 500 nm thick on a mirror, with no reflection at its front, absorbs 8.8. With only the radiative loss of a perfect absorber with that gap, a film's efficiency would be 14.5%.", "Spin–orbit coupling, which is left out, narrows the band gap by an estimated 0.24 eV, and may move the onsets by as much. The absorption at 589 nm could then be much stronger.", "The remaining notes are on the crystal's structure and ground state.", "The ground state's band edges weren't searched for again with spin–orbit coupling, so its gap with that may be too wide."]}, "run_times": {"this_property": ["HSE06 single point with band energies (24 atoms, 8 k-points, bands at 4 k-points, spin-polarised): 82 s on 32 vCPUs (AMD EPYC).", "PBEsol+U single point (24 atoms, 4 k-points, spin-polarised): 13 s on 4 vCPUs (Intel Xeon 6975P-C).", "HSE06 single point (24 atoms, 8 k-points, spin-polarised): 5.6 min on 32 vCPUs (AMD EPYC).", "r²SCAN+rVV10 single point with independent-particle optics (24 atoms, 72 k-points, 362 bands, k·p interpolation between the k-points, spin-polarised): 4.9 min on 16 vCPUs (Intel Xeon).", "r²SCAN+rVV10 single point with independent-particle optics (24 atoms, 72 k-points, 1 k-point for the optics, 96 empty bands, spin-polarised): 2.2 min on 16 vCPUs (Intel Xeon).", "Together these used 5.6 vCPU-hours."]}}